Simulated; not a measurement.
{"title": "A matched pair for the selective deposition of Ru: Ru(EtCp)₂, with benzotriazole as the inhibitor, on Ru(0001) and on Si₃N₄", "precursor": "Ru(EtCp)₂ [bis(ethylcyclopentadienyl)ruthenium]", "inhibitor": "benzotriazole", "co-reactant": "H₂ [hydrogen]", "series": ["Selective deposition: Ru(EtCp)₂ [bis(ethylcyclopentadienyl)ruthenium], after each inhibitor, on two surfaces. The first is bare Ru(0001), and the second is amorphous Si₃N₄ with 4.3 NH₂ and 4.3 NH per nm²"], "method": "Plane-wave PAW DFT, on periodic slabs. Learned potentials quenched any glass and proposed the poses and paths, and r²SCAN+rVV10 refined the lowest, so it gives the structures, bond lengths and charges. The other functionals' energies are single points on those structures, with hybrids only where the slab has a gap. A lower pose or path may exist, and only a few sorts of first reaction were searched. On a layer those were up to three sorts at what is left of the surface, and one attack on the inhibitor.", "known_errors": "Such calculations failed our test of whether they predict a measured selectivity. A kinetic rule, which we fixed beforehand, turned their energies into a call of growth on one surface, on the other, or with no selectivity. It was right for 22 of 50 published cases (44%), where always saying “no selectivity” is right for 25. Of the 25 selective cases it got 6 and had 3 backwards, and it called 9 of the other 25 selective. Where all the functionals agreed it was right for 19 of 38. On 24 further cases it got 11, as does that same guess. This tests the slabs, the energies and that rule together, and says nothing of any one energy's accuracy. The simpler comparisons of rates that are given here weren't tested themselves, and neither they nor the methods' agreement should be read as a forecast of whether or where a film grows. Each surface is one small, ideal patch, which is taken to stay as it is. A rate is that of the most reactive site that was found, however scarce, so a face with few such sites can seem as reactive as one with many. Steps, grain boundaries, dirt, later reactions, the precursor's decomposition in the gas and the growth of nuclei are left out, so a ratio of first steps' rates isn't a film's selectivity. This method's transition states missed our check against measurements: r²SCAN+rVV10 put 18 of 19, mostly of small molecules on silicon and metals, lower against the gas than experiments do, and was off by 0.38 eV on average (76% of their mean size, or 3.7 decades in a rate at 250 °C), and rev-vdW-DF2 by 0.30 eV (59%). A second check judged r²SCAN+rVV10's mean errors by pass marks that we fixed beforehand. Its measurements are mostly of small molecules, and its desorptions mostly of weakly bound ones, near 200 K. The 55 free-energy barriers to desorption from metals were 22% off, mostly too high, which passes, but is no better than guessing one value for all (rev-vdW-DF2 was 30% off, mostly too low, and misses). Without Au and Ag r²SCAN+rVV10's error is 32%, which would miss. The 31 on bare oxides and graphite were 18% off, which passes (rev-vdW-DF2 was 29% off, and misses). The 20 prefactors of desorption were 1.5 decades off, mostly too high, which only just passes, but is no better than guessing one value for all. The 16 free-energy barriers to a first reaction on metals were 26% off, mostly too low, which misses (rev-vdW-DF2 was 26% off, mostly too low, and misses). The 14 free-energy barriers to a layer's decomposition on metals were 51% off, mostly too high, which misses, and is no better than guessing one value for all (rev-vdW-DF2 was 50% off, and misses). The worst was four times too high, in a perfect layer that left its fragments no free site, and 3 more layers gave no value. The 10 chances that a precursor reacts at a collision were 4.2 decades off, too high in 8, which misses, and is no better than guessing one value for all (rev-vdW-DF2 was 4.0 decades off, too high in 8, and misses). About half of those references are our estimates from the dose that saturates a face, whereas the calculation is for its best site. The 12 chances that H₂ or CH₄ reacts at a collision with a metal were 1.6 decades off, too high in 12, which passes (rev-vdW-DF2 was 1.0 decades off, too high in 10, and passes). The 43 full layers' densities were 27% off, which misses. On metals the outcome was right for 42 of 43 molecules that react on heating, and 18 of 27 that leave whole, which misses. Another 5 of its slowest cases hadn't ended. No rate was checked for a precursor of Mo, Ru or Hf, on a native oxide, or for any precursor on a layer. The Si₃N₄ slab isn't in its lowest form. The values here count from the slab as it was prepared, unless they say otherwise.", "definitions": "Energies are electronic ones, in eV, with no zero-point term. A binding energy, a top and a reaction energy count from the surface and the molecule apart, and are negative where they lie lower. A reaction's top is its highest saddle, or what stands in for one, and its products may lie higher still. Its barrier is that top above the whole molecule's bound state, as it's given. No barrier was searched between that state and the gas or a path's start, so the desorption barrier is taken as the binding's size. A reaction's values are those of the site where its path was followed, and its product may lie lower at another. A table of the fastest reaction's rates takes each method's own fastest at each temperature. But on a layer each reaction's way in from the gas was followed too, and gives the top where it's the harder step. A layer's loss counts from the intact layer, with any co-reactant apart. It's that of one of the better-held molecules, so a weaker one may go sooner, and the last ones later. A method that has no value for it is given r²SCAN+rVV10's in the fates. Those and the uptakes are a freshly dosed layer's, before any co-reactant. A star marks what is bound to the surface, and ·H a molecule or ligand that has taken up a hydrogen.", "rates": {"about": "Rates are by transition-state theory, from each named method's energies on r²SCAN+rVV10's structures, with a value for each temperature. The spread is the range of the methods' logarithms. rev-vdW-DF2 and optB88-vdW are close kin, so their agreement shows little. Gases are ideal, with their translation, rigid rotation, symmetry number and spin. Calculated vibrations are r²SCAN+rVV10's harmonic ones, of the whole molecule and of the surface's light atoms that it engages. A small imaginary one counts as real, and any under 50 cm⁻¹ is raised to that. Estimated vibrations come from a rule of ours, which turns a gas's rigid motions into soft vibrations and is fitted to calculated ones, so their prefactors are only typical ones. On 919 calculated states, most of them outside that fit, it misses the free energy's thermal part by 12% on average (about 13-fold in a rate at 280 °C), and by far more with bulky ligands, so it's shifted to match a like calculated state where there is one. For a bulky precursor that is bonded or reacting on an insulator's layer, that shift instead comes from fits of ours to how tightly its structure is held, made on about 4,000 calculated states. With each face left out in turn, they miss those states' thermal part by 5% on average (about threefold in a rate at 250 °C). They're less sure in the most crowded states, and at a top that is no saddle. On a conductor's layer the same fits are used, and are less sure, since they were made on insulators. They're corrected there by half of their mean miss on the clean face, for that precursor or else for others. Every site is taken to cover 0.2 nm², to match the calculated one, to ignore its neighbours and to trap each molecule that strikes it while it's empty. Desorption follows from that by detailed balance. “At once” marks a constant over kT/h, about 10¹³ s⁻¹, where this theory fails and no spread is given. A reaction's rate is how fast an unreacted site is converted for good, if that were its only reaction. A product can fall back until its by-product leaves, or until a further step uses it up, which is assumed to take a second. Only the time that a site spends unreacted is counted, so a rate can exceed that step's. A layer's group that leaves as a molecule counts as lost only once it's in the gas. An H atom that splits off an arriving molecule on a metal is assumed not to return. The rate includes the wait for a molecule, so it can't exceed the collisions, and methods that all reach that limit may still differ on the barrier. Tunnelling, other conformers and a weakly bound molecule's free gliding are left out, so the spread isn't the whole error. These are single steps on an ideal face, and not rates of growth.", "celsius": [150, 250, 350], "pressures_Pa": {"precursor": 10, "inhibitor": 100, "co-reactant": 100}}, "surfaces": {"Ru(0001)": {"is": "bare Ru(0001)", "work_function_eV": {"r²SCAN+rVV10": 5.15}}, "Si₃N₄": {"is": "amorphous Si₃N₄ with 4.3 NH₂ and 4.3 NH per nm²", "note": "This is one patch of 1.2 nm² of one glass, whose sites differ from each other and from other patches'. Its top has tetrahedra that share an edge, which may be unusually reactive.", "slab's_band_edges_from_the_vacuum_eV": {"r²SCAN+rVV10": {"highest_filled": -4.53, "lowest_empty": -0.76}, "HSE06-D3(BJ)": {"highest_filled": -5.15, "lowest_empty": -0.75}}}}, "precursor_on_the_clean_surfaces": {"Ru(0001)": {"cell": "1.01 nm², 64 atoms before the gas, 3×3 k-points and 510 eV", "doubts": ["Some of these results are doubtful; see the notes after them."], "whole_molecule": {"held_by": "3 bonds between its Ru and the face's Ru and 5 bonds between its C and the face's Ru", "shortest_distances_Å": {"its Ru to the face's Ru": 2.56, "its C to the face's Ru": 2.14}, "its_most_stretched_bond": "Ru–C, by 114%", "bader_charge_of_the_bound_molecule_e": -0.38, "binding_energy_eV": {"r²SCAN+rVV10": -3.15, "rev-vdW-DF2": -2.7, "optB88-vdW": -2.62, "spread": "0.53 eV (17%)"}, "vibrations": "calculated", "desorption": {"log10_prefactor_per_second_at_250_C": 18.1, "log10_rate_constant_per_second": {"r²SCAN+rVV10": [-20.3, -13.0, -8.0], "rev-vdW-DF2": [-15.0, -8.6, -4.3], "optB88-vdW": [-14.0, -7.9, -3.7], "spread": [6.3, 5.1, 4.3]}}}, "fastest_reaction_by_r²SCAN+rVV10_at_250_C": {"equation": "Ru(EtCp)₂ → C₁₄H₁₇Ru* + H*, by C–H scission", "doubts": ["Its top is the highest structure on the lowest way through all that DFT's search calculated, and may be no true saddle.", "Some of these results are doubtful; see the notes after them."], "sort": "scission of one of its C–H bonds", "lengths_at_its_top_Å": {"C–H, parting": 1.44}, "bader_charge_of_the_gas's_atoms_at_its_end_e": -0.59, "reaction_energy_eV": {"r²SCAN+rVV10": -3.94, "rev-vdW-DF2": -3.44, "optB88-vdW": -3.31, "spread": "0.63 eV (16%)"}, "vibrations": "calculated", "log10_prefactor_per_second_at_250_C": 13.0, "notes_on_the_results": {"doubts": ["An approximate top stands in for its transition state, so its rate is rough.", "On its path the molecule comes near its periodic image, so the values include that contact."]}}, "other_reactions": [{"equation": "Ru(EtCp)₂ → Ru(EtCp)* + EtCp*", "no_result": "DFT followed it, but its top, its product or its rate was unsound, so its values are left out. As calculated it wasn't clearly faster than those that are given, though it might be."}], "notes_on_the_results": {"doubts": ["The bound molecule comes within 2.3 Å of its periodic image, so its energy includes that contact.", "The bound molecule has a bond far longer than in the gas (Ru–C, by 114%), so it's only loosely called whole. Its binding, and the barriers that count from it, are those of a molecule that has already opened or partly come apart."]}}, "Si₃N₄": {"doubts": ["Some of these results are doubtful; see the notes after them."], "whole_molecule": {"held_by": "no bond or hydrogen bond, going by distances", "shortest_distances_Å": {"its H to the face's Si": 2.65}, "bader_charge_of_the_bound_molecule_e": -0.01, "binding_energy_eV": {"r²SCAN+rVV10": -0.91, "rev-vdW-DF2": -0.8, "optB88-vdW": -1.08, "HSE06-D3(BJ)": -1.05, "ωB97M-V": -1.04, "spread": "0.28 eV (31%)"}, "vibrations": "calculated", "desorption": {"log10_prefactor_per_second_at_250_C": 17.6, "log10_rate_constant_per_second": {"r²SCAN+rVV10": [8.0, 9.8, 11.0], "rev-vdW-DF2": [9.3, 10.9, 12.0], "optB88-vdW": [6.0, 8.2, 9.7], "HSE06-D3(BJ)": [6.3, 8.5, 9.9], "ωB97M-V": [6.5, 8.6, 10.0], "spread": [3.3, 2.7, 2.3]}}}, "fastest_reaction_by_r²SCAN+rVV10_at_250_C": {"equation": "N–H* + Ru(EtCp)₂ → N–Ru(EtCp)* + EtCpH", "doubts": ["Some of these results are doubtful; see the notes after them."], "sort": "exchange of its EtCp with the face's N–H", "lengths_at_its_top_Å": {"N–H, parting": 1.43, "H–C, forming": 1.29, "Ru–N, forming": 2.11}, "reaction_energy_with_the_by_product_in_the_gas_eV": {"r²SCAN+rVV10": 1.74, "rev-vdW-DF2": 1.67, "optB88-vdW": 1.47, "HSE06-D3(BJ)": 1.69, "ωB97M-V": 1.82, "spread": "0.35 eV (20%)"}, "desorption_barrier_of_the_by_product_eV": {"r²SCAN+rVV10": 0.66, "rev-vdW-DF2": 0.56, "optB88-vdW": 0.74, "HSE06-D3(BJ)": 0.54, "ωB97M-V": 0.48, "spread": "0.26 eV (39%)"}, "vibrations": "calculated", "log10_prefactor_per_second_at_250_C": 12.3, "notes_on_the_results": {"doubts": ["A stretch of its way has no located saddle, and a higher one may lie there.", "A path with a saddle 0.18 eV lower was passed over, for its poorer product or its other stages."]}}, "notes_on_the_results": {"doubts": ["The bound molecule comes within 2.7 Å of its periodic image, so its energy includes that contact."]}}}, "inhibitor_on_the_clean_surfaces": {"Ru(0001)": {"cell": "1.01 nm², 64 atoms before the gas, 3×3 k-points and 510 eV", "whole_molecule": {"held_by": "3 bonds between its N and the face's Ru and 6 bonds between its C and the face's Ru", "shortest_distances_Å": {"its N to the face's Ru": 2.11, "its C to the face's Ru": 2.19}, "its_most_stretched_bond": "N–N, by 10%", "bader_charge_of_the_bound_molecule_e": -0.93, "binding_energy_eV": {"r²SCAN+rVV10": -3.14, "rev-vdW-DF2": -2.73, "optB88-vdW": -2.46, "spread": "0.68 eV (22%)"}, "vibrations": "calculated", "desorption": {"log10_prefactor_per_second_at_250_C": 19.4, "log10_rate_constant_per_second": {"r²SCAN+rVV10": [-18.5, -11.2, -6.3], "rev-vdW-DF2": [-13.5, -7.2, -3.0], "optB88-vdW": [-10.3, -4.6, -0.8], "spread": [8.2, 6.6, 5.5]}}}, "fastest_reaction_by_r²SCAN+rVV10_at_250_C": {"equation": "benzotriazole → C₆H₅N₃*, with its ring open", "doubts": ["Some of these results are doubtful; see the notes after them."], "sort": "scission of its N–N bond", "lengths_at_its_top_Å": {"N–N, parting": 1.95}, "bader_charge_of_the_gas's_atoms_at_its_end_e": -1.55, "vibrations": "calculated", "log10_prefactor_per_second_at_250_C": 13.4, "notes_on_the_results": {"doubts": ["Its reaction energy is that of a lower form of the product, to which no way was calculated."]}}, "other_reactions": [{"equation": "benzotriazole → C₆H₄N₃* + H*, by N–H scission", "doubts": ["Some of these results are doubtful; see the notes after them."], "notes_on_the_results": {"doubts": ["Its reaction energy is that of a lower form of the product, to which no way was calculated."]}}, {"equation": "benzotriazole → C₆H₄N₃* + H*, by C–H scission"}]}, "Si₃N₄": {"whole_molecule": {"held_by": "1 hydrogen bond between its H and the face's N and 1 hydrogen bond between its N and the face's H", "shortest_distances_Å": {"its H to the face's N": 1.96, "its N to the face's H": 2.17}, "bader_charge_of_the_bound_molecule_e": -0.03, "binding_energy_eV": {"r²SCAN+rVV10": -1.09, "rev-vdW-DF2": -1.03, "optB88-vdW": -1.2, "HSE06-D3(BJ)": -1.16, "ωB97M-V": -1.14, "spread": "0.17 eV (16%)"}, "vibrations": "calculated", "desorption": {"log10_prefactor_per_second_at_250_C": 17.1, "log10_rate_constant_per_second": {"r²SCAN+rVV10": [5.5, 7.7, 9.2], "rev-vdW-DF2": [6.1, 8.2, 9.7], "optB88-vdW": [4.1, 6.7, 8.3], "HSE06-D3(BJ)": [4.5, 7.0, 8.6], "ωB97M-V": [4.8, 7.2, 8.8], "spread": [2.0, 1.5, 1.4]}}}, "fastest_reaction_by_r²SCAN+rVV10_at_250_C": {"equation": "NH₂* + benzotriazole → C₆H₄N₃* + NH₃", "doubts": ["Some of these results are doubtful; see the notes after them."], "sort": "condensation of its N–H with the face's N–H group", "lengths_at_its_top_Å": {"N–H, parting": 2.52, "H–N, forming": 1.01, "Si–N, forming": 1.85}, "desorption_barrier_of_the_by_product_eV": {"r²SCAN+rVV10": 0.53, "rev-vdW-DF2": 0.49, "optB88-vdW": 0.54, "HSE06-D3(BJ)": 0.54, "ωB97M-V": 0.52, "spread": "0.05 eV (9%)"}, "vibrations": "calculated", "log10_prefactor_per_second_at_250_C": 12.9, "notes_on_the_results": {"doubts": ["Its saddle is very loose, or another motion's."]}}, "other_reactions": [{"equation": "benzotriazole → C₆H₄N₃* + H*, by N–H scission, opening one of the face's Si–N bonds", "notes_on_the_results": {"doubts": ["At 250 °C its product mostly falls back."]}}]}}, "inhibitor_layers": {"Ru(0001)": {"form": "a layer of C₆H₅N₃ from benzotriazole, held by N–Ru and C–Ru bonds (benzotriazole → C₆H₅N₃*)", "molecules_in_the_cell": 3, "molecules_per_nm2": 1.9, "height_Å": 3.2, "bonds_to_the_face": {"C–Ru": {"for_each_molecule": 4.3, "mean_Å": 2.31}, "N–Ru": {"for_each_molecule": 6.0, "mean_Å": 2.07}}, "share_of_the_face_hidden_from_above": 0.8, "widest_opening_from_above_Å": 3.4, "widest_opening_with_one_missing_Å": 5.8, "energy_of_adding_the_first_eV": {"r²SCAN+rVV10": -4.78, "rev-vdW-DF2": -4.21, "optB88-vdW": -3.9, "spread": "0.88 eV (18%)"}}, "Si₃N₄": {"form": "a layer of C₆H₄N₃ from benzotriazole, held by N–Si bonds, in place of some of the face's NH₂ (benzotriazole + NH₂* → C₆H₄N₃* + NH₃)", "molecules_in_the_cell": 4, "molecules_per_nm2": 3.4, "height_Å": 5.2, "bonds_to_the_face": {"N–Si": {"for_each_molecule": 1.0, "mean_Å": 1.82}}, "hydrogen_bonds": {"the face's N–H to its N": {"for_each_molecule": 1.0, "mean_Å": 2.01}}, "share_of_the_face_hidden_from_above": 0.81, "widest_opening_from_above_Å": 2.6, "widest_opening_with_one_missing_Å": 3.7, "face's_protons_left_in_the_cell": {"N–H": 7}, "energy_of_adding_the_first_eV": {"r²SCAN+rVV10": -0.5, "rev-vdW-DF2": -0.49, "optB88-vdW": -0.61, "HSE06-D3(BJ)": -0.56, "ωB97M-V": -0.54, "spread": "0.12 eV (24%)"}, "loss_by_heat": {"equation": "C₆H₄N₃* + H* → benzotriazole", "doubts": ["Some of these results are doubtful; see the notes after them."], "reaction_energy_with_the_by_product_in_the_gas_eV": {"r²SCAN+rVV10": 3.75, "rev-vdW-DF2": 3.48, "optB88-vdW": 3.74, "HSE06-D3(BJ)": 3.89, "ωB97M-V": 3.9, "spread": "0.42 eV (11%)"}, "vibrations": "calculated", "log10_rate_per_molecule_per_second": {"r²SCAN+rVV10": [-28.1, -19.4, -13.6], "rev-vdW-DF2": [-24.3, -16.5, -11.4], "optB88-vdW": [-27.7, -19.0, -13.2], "HSE06-D3(BJ)": [-30.2, -21.1, -15.0], "ωB97M-V": [-30.6, -21.4, -15.2], "spread": [6.3, 4.9, 3.8]}, "notes_on_the_results": {"doubts": ["Its path passes through a minimum at -0.18 eV in r²SCAN+rVV10, and its rate includes the wait there, with another state's vibrations standing in for that minimum's.", "Its saddle is very loose, or another motion's.", "The layer is crowded, in that its weakest molecule gains 0.5 eV less than a lone one in r²SCAN+rVV10. Any one molecule's loss can relieve that, so a fast loss may only thin the layer."]}}, "loss_by_H₂": {"equation": "C₆H₄N₃* + H₂ → benzotriazole + H*", "doubts": ["Some of these results are doubtful; see the notes after them."], "reaction_energy_with_the_by_product_in_the_gas_eV": {"r²SCAN+rVV10": 1.2, "rev-vdW-DF2": 1.09, "optB88-vdW": 1.36, "HSE06-D3(BJ)": 1.19, "ωB97M-V": 1.32, "spread": "0.27 eV (22%)"}, "vibrations": "calculated", "log10_rate_per_molecule_per_second": {"r²SCAN+rVV10": [-24.1, -18.9, -15.3], "rev-vdW-DF2": [-23.6, -18.5, -15.0], "optB88-vdW": [-24.5, -19.2, -15.6], "HSE06-D3(BJ)": [-23.7, -18.5, -15.1], "ωB97M-V": [-26.4, -20.7, -16.9], "spread": [2.8, 2.2, 1.9]}, "notes_on_the_results": {"doubts": ["The layer is crowded, in that its weakest molecule gains 0.5 eV less than a lone one in r²SCAN+rVV10. Any one molecule's loss can relieve that, so a fast loss may only thin the layer."]}}}}, "precursor_on_a_full_layer": {"Ru(0001)": {"cell": "1.57 nm², with 142 atoms in the slab and its layer, 2×2 k-points and a cutoff of 510 eV", "not_searched": ["No further reaction was searched, since in the learned potential the precursor reacts freely with the face itself."], "whole_molecule": {"held_by": "no bond or hydrogen bond, going by distances", "shortest_distances_Å": {"its H to the face's Ru": 2.76}, "height_of_its_Ru_above_the_undisturbed_layer's_highest_heavy_atom_Å": 1.9, "bader_charge_of_the_bound_molecule_e": -0.02, "binding_energy_eV": {"r²SCAN+rVV10": -1.15, "rev-vdW-DF2": -0.95, "optB88-vdW": -1.22, "spread": "0.27 eV (23%)"}, "vibrations": "estimated", "desorption": {"log10_prefactor_per_second_at_250_C": 18.2, "log10_rate_constant_per_second": {"r²SCAN+rVV10": [5.9, 8.3, 9.8], "rev-vdW-DF2": [8.3, 10.2, 11.5], "optB88-vdW": [5.0, 7.6, 9.3], "spread": [3.3, 2.6, 2.2]}}}, "fastest_reaction_by_r²SCAN+rVV10_at_250_C": {"equation": "Ru(EtCp)₂ → C₁₄H₁₇Ru* + H*, by C–H scission", "doubts": ["Some of these results are doubtful; see the notes after them."], "sort": "scission of one of its C–H bonds", "lengths_at_its_top_Å": {"C–H, parting": 1.54}, "reaction_energy_eV": {"r²SCAN+rVV10": -1.17, "rev-vdW-DF2": -0.78, "optB88-vdW": -0.9, "spread": "0.39 eV (33%)"}, "vibrations": "estimated", "log10_prefactor_per_second_at_250_C": 12.7, "notes_on_the_results": {"doubts": ["By r²SCAN+rVV10 at 250 °C its H could return within a second, so its rate holds only if that H is carried off."]}}}, "Si₃N₄": {"whole_molecule": {"held_by": "no bond or hydrogen bond, going by distances", "shortest_distances_Å": {"its Ru to an inhibitor's H": 3.19}, "height_of_its_Ru_above_the_undisturbed_layer's_highest_heavy_atom_Å": 1.7, "bader_charge_of_the_bound_molecule_e": 0.0, "binding_energy_eV": {"r²SCAN+rVV10": -0.71, "rev-vdW-DF2": -0.63, "optB88-vdW": -0.93, "HSE06-D3(BJ)": -0.74, "spread": "0.30 eV (42%)"}, "vibrations": "estimated", "desorption": {"log10_prefactor_per_second_at_250_C": 18.2, "log10_rate_constant_per_second": {"r²SCAN+rVV10": [11.2, 12.5, "at once"], "rev-vdW-DF2": [12.1, "at once", "at once"], "optB88-vdW": [8.4, 10.3, 11.6], "HSE06-D3(BJ)": [10.7, 12.2, "at once"], "spread": [3.7, null, null]}}}}}, "precursor_on_a_layer_with_one_molecule_missing": {"Ru(0001)": {"cell": "1.57 nm², with 128 atoms in the slab and its layer, 2×2 k-points and a cutoff of 510 eV", "not_searched": ["No further reaction was searched, since in the learned potential the precursor reacts freely with the face itself."], "whole_molecule": {"held_by": "bonding of its Ru to the face's Ru and bonding of its C to the face's Ru", "shortest_distances_Å": {"its C to the face's Ru": 2.17, "its Ru to the face's Ru": 2.56}, "height_of_its_Ru_above_the_undisturbed_layer's_highest_heavy_atom_Å": -0.1, "bader_charge_of_the_bound_molecule_e": -0.42, "binding_energy_eV": {"r²SCAN+rVV10": -1.41, "rev-vdW-DF2": -1.06, "optB88-vdW": -1.23, "spread": "0.35 eV (25%)"}, "vibrations": "estimated", "desorption": {"log10_prefactor_per_second_at_250_C": 19.3, "log10_rate_constant_per_second": {"r²SCAN+rVV10": [2.8, 6.0, 8.1], "rev-vdW-DF2": [7.0, 9.3, 10.9], "optB88-vdW": [5.0, 7.7, 9.6], "spread": [4.2, 3.3, 2.8]}}}, "fastest_reaction_by_r²SCAN+rVV10_at_250_C": {"equation": "Ru(EtCp)₂ → C₁₄H₁₇Ru* + H*, by C–H scission", "sort": "scission of one of its C–H bonds", "lengths_at_its_top_Å": {"C–H, parting": 1.41}, "reaction_energy_eV": {"r²SCAN+rVV10": -2.09, "rev-vdW-DF2": -1.67, "optB88-vdW": -1.76, "spread": "0.42 eV (20%)"}, "vibrations": "estimated", "log10_prefactor_per_second_at_250_C": 12.6}}, "Si₃N₄": {"whole_molecule": {"held_by": "no bond or hydrogen bond, going by distances", "shortest_distances_Å": {"its Ru to an inhibitor's H": 2.96}, "height_of_its_Ru_above_the_undisturbed_layer's_highest_heavy_atom_Å": -1.2, "bader_charge_of_the_bound_molecule_e": 0.01, "binding_energy_eV": {"r²SCAN+rVV10": -1.1, "rev-vdW-DF2": -0.94, "optB88-vdW": -1.38, "HSE06-D3(BJ)": -1.12, "ωB97M-V": -1.34, "spread": "0.44 eV (40%)"}, "vibrations": "estimated", "desorption": {"log10_prefactor_per_second_at_250_C": 18.2, "log10_rate_constant_per_second": {"r²SCAN+rVV10": [6.5, 8.8, 10.3], "rev-vdW-DF2": [8.3, 10.3, 11.5], "optB88-vdW": [3.2, 6.1, 8.0], "HSE06-D3(BJ)": [6.3, 8.6, 10.1], "ωB97M-V": [3.6, 6.4, 8.3], "spread": [5.1, 4.2, 3.5]}}}, "fastest_reaction_by_r²SCAN+rVV10_at_250_C": {"equation": "N–H* + Ru(EtCp)₂ → N–Ru(EtCp)* + EtCpH", "sort": "exchange of its EtCp with the face's N–H", "lengths_at_its_top_Å": {"N–H, parting": 1.33, "H–C, forming": 1.32, "Ru–N, forming": 2.15}, "reaction_energy_with_the_by_product_in_the_gas_eV": {"r²SCAN+rVV10": 1.94, "rev-vdW-DF2": 1.93, "optB88-vdW": 1.58, "HSE06-D3(BJ)": 1.86, "ωB97M-V": 1.85, "spread": "0.36 eV (19%)"}, "desorption_barrier_of_the_by_product_eV": {"r²SCAN+rVV10": 0.89, "rev-vdW-DF2": 0.78, "optB88-vdW": 0.97, "HSE06-D3(BJ)": 0.7, "ωB97M-V": 0.85, "spread": "0.27 eV (30%)"}, "vibrations": "estimated", "log10_prefactor_per_second_at_250_C": 12.0}}}, "comparison": {"about": "These are calculated steps on ideal slabs, and no forecast of whether or where a film grows, even where the methods agree. A rule that we built on such steps called 22 of 50 published cases of selective deposition rightly (44%), where always saying “no selectivity” gets 25. What follows comes from the same states as the rates above. The precursor's uptake is how often an empty site gains it for at least a second. Where the bound molecule stays that long, every collision is assumed to count, less any that a calculated saddle before that state turns back. Otherwise it's the collisions times the chance of its likeliest reaction that leaves its central atom there. It has a range where a product can fall back or carry that atom off, or where the whole molecule, if it ignored its neighbours, would fill most sites but leaves within a second, as the further step that uses that state up takes a second or no time. Where r²SCAN+rVV10 has a by-product leave within that second, its calculated exit is the further step, and gives no range. By our own criterion the inhibitor stays where a lone molecule takes the layer's form within 100 s at 100 Pa, and then can't return to the gas within a second. A form that loses an H to a metal, or an acidic one to a bare metallic nitride's N or a metal's adsorbed O (whose hop to the metal is assumed), stays instead unless it's over 0.2 eV uphill in free energy, with that H adsorbed or gone as H₂ at 0.1 Pa, and always where we lack the H's energy. The layer is then taken to be complete, unless heat removes one of its molecules, or takes one over the top of a scission on a metal (other than a β hydrogen's), within a second, which may only thin it, and the precursor then has no rate. Nor has it where a form that wouldn't last crosses such a top, or loses one of two fragments other than H, sooner than it returns to the gas. Otherwise, where no form stays the surface is taken to be clean, though a few molecules may still break there, and where only another form does, whose layer wasn't calculated, the precursor has no rate. A layer is full by our own cut-off on what a further molecule gains, and a missing molecule's site is as it was before the inhibitor came. Further bonds, cross-links and reactions of a molecule's leftover ligands are left out, and only a few sorts of loss were searched. A form that has given off a by-product is assumed not to return, though on a hydroxylated oxide it might, by taking a neighbouring OH's proton.", "the_inhibitor's_fate": {"Ru(0001)": {"note": "These leave out its decomposition, which has no calculated rate.", "r²SCAN+rVV10": ["stays unless it decomposes", "stays unless it decomposes", "stays unless it decomposes"], "rev-vdW-DF2": ["stays unless it decomposes", "stays unless it decomposes", "stays unless it decomposes"], "optB88-vdW": ["stays unless it decomposes", "stays unless it decomposes", "stays unless it decomposes"]}, "Si₃N₄": {"r²SCAN+rVV10": ["stays", "stays", "stays"], "rev-vdW-DF2": ["stays", "stays", "stays"], "optB88-vdW": ["stays", "stays", "stays"], "HSE06-D3(BJ)": ["reacts too slowly to stay", "stays", "stays"], "ωB97M-V": ["stays", "stays", "stays"]}}, "log10_of_the_precursor's_uptake_on_Ru(0001)_over_that_on_Si₃N₄": {"without the inhibitor": {"r²SCAN+rVV10": [24.2, 20.6, 18.1], "rev-vdW-DF2": [24.3, 20.7, 18.2], "optB88-vdW": [20.4, 17.5, 15.5], "spread": [3.9, 3.2, 2.7]}}, "at_250_C": {"the inhibitor": "By r²SCAN+rVV10, on Ru(0001) the inhibitor stays unless it decomposes, and on Si₃N₄ it stays. On Ru(0001) one more molecule would still lower the free energy, by about 0.9 eV, so a real layer is probably denser, and may block better. On Ru(0001) no rate is given for the layer's loss by heat or H₂. The film's own surface is like Ru(0001), so in this model further doses of the inhibitor would fare on the film as they do there.", "without the inhibitor": "By r²SCAN+rVV10, on Ru(0001) the precursor binds by 3.2 eV and stays, and is assumed to be taken up at every collision, which is an upper limit, as any barrier on its way in is left out. On Ru(0001) its bound state already has a bond far longer than in the gas, and so is partly reacted. On Si₃N₄ the precursor is taken up by reacting (N–H* + Ru(EtCp)₂ → N–Ru(EtCp)* + EtCpH), at under 10^-10 s⁻¹. On Si₃N₄ part of that reaction's way has no calculated top, so the rate may be too high. On Si₃N₄ that reaction may have an easier way than the one that is given, so the rate may be too low. Its calculated uptake is at least tenfold faster on Ru(0001) by all 3 methods."}}, "run_times": {"about": "Measured hours of all the calculations that this pair draws on, most of which other records share. A card is a GPU.", "programs": ["dft", "dft", "PET-MAD-S 1.6.0", "simple-dftd3 1.7"], "r²SCAN+rVV10": {"core_hours": 1503.89, "card_hours": 0.31}, "rev-vdW-DF2": {"core_hours": 130.88}, "optB88-vdW": {"core_hours": 101.63}, "HSE06-D3(BJ)": {"core_hours": 17.92, "card_hours": 0.16}, "ωB97M-V": {"core_hours": 2.08, "card_hours": 0.31}, "searches, and other runs": {"core_hours": 589.0, "card_hours": 0.28}}}